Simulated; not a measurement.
{"formula": "CaAuIn", "space_group": "P-6m2", "property": "Bader charges", "method": {"name": "r²SCAN, with Bader's analysis of the density", "program": "our DFT code", "known_error": "In our tests on over 100 crystals, our DFT code's and VASP's mean charges of an element differed by 0.01 e in the median, and by about 0.3 e at most, in perchlorates, where our DFT code's match a calculation with all the electrons."}, "notes": ["A Bader charge is not an oxidation state: in a salt it's usually smaller, and in an alloy it also counts how the atoms share the space.", "Our own script averages the atoms' charges, and gives any maximum of the density on a bond between two like atoms of a non-metal or metalloid to those atoms.", "Electrons between the atoms, as in an electride, count as an atom's unless the density has a maximum there.", "The values leave out spin–orbit coupling."], "structure": {"cell": {"a": 4.785, "c": 3.666}, "sites": [["Ca", "1a", 0, 0, 0], ["Au", "1d", "1/3", "2/3", 0.5], ["In", "1f", "2/3", "1/3", 0.5]], "relaxed_in": "r²SCAN", "starting_structure": "a calculated one from the Alexandria database"}, "values": {"mean_charges_e": {"Ca": 1.41, "Au": -1.23, "In": -0.18}, "mean_basin_volumes_Å3": {"Ca": 14.3, "Au": 31.3, "In": 27.1}}, "ground_state": {"method": "r²SCAN", "program": "our DFT code", "energy_above_hull_meV_per_atom": 49, "magnetic_order": "none"}, "notes_on_the_results": {"notes": ["The remaining notes are on the crystal's structure and ground state.", "The crystal lies 49 meV per atom above another structure of this formula, a measured one (COD 1510059) in space group Pnma."]}, "run_times": {"this_property": ["Our DFT code, r²SCAN single point with Bader charges (3 atoms, 3,528 k-points): 17 s on 4 vCPUs (Intel Xeon)."]}}